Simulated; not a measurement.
{"formula": "Sr2HfRuO6", "space_group": "I4/m", "property": "band gap", "method": {"name": "HSE06, without phonons or spin–orbit coupling", "program": "dft", "known_error": "In our one test on a magnet of a 4d or 5d metal HSE06's gap was about 2 eV wider than the measured one, and in 44 magnetic insulators of 3d metals it missed by 0.7 eV on average."}, "notes": ["The least direct gap is taken within one spin.", "HSE06's band edges were sought on its k-mesh, at points where the ground state's bands lie at or near their edges, and where its own levels pointed to a narrower gap. So a place that symmetry doesn't fix is usually taken from those bands, and is only rough.", "Coordinates of k are in the reciprocal axes of the conventional cell.", "The remaining notes are on the crystal's structure and ground state.", "Without a U, r²SCAN can turn an insulating oxide or halide with moments into a metal.", "The magnetic orders were compared without spin–orbit coupling, which is strong on Ru, and can change which is lowest.", "r²SCAN can give a metal moments that are too large, or that the real one lacks, and can choose the wrong order."], "caution": "Some of these results are doubtful; see the notes after them.", "values": {"band_gap_eV": 0.77, "gap_type": "indirect", "valence_top_at": "near k = (0.04, 0, 1)", "conduction_bottom_at": "Γ", "least_direct_gap_eV": 0.93, "least_direct_gap_at": "near k = (0, 0, 0.98)"}, "structure": {"cell": {"a": 5.643, "c": 8.088}, "sites": [["Sr", "4d", 0, 0.5, 0.25], ["Hf", "2a", 0, 0, 0], ["Ru", "2b", 0, 0, 0.5], ["O", "4e", 0, 0, 0.2541], ["O", "8h", 0.2157, 0.2937, 0]], "relaxed_in": "r²SCAN", "starting_structure": "a calculated one, made by putting other elements into a structure from the Materials Project or the Crystallography Open Database and relaxing it with the learned potential PET-OMat"}, "ground_state": {"method": "r²SCAN", "program": "dft", "energy_above_hull_meV_per_atom": 8, "band_gap_eV": 0.0, "band_gap_with_spin_orbit_eV": 0.0, "magnetic_order": "ferromagnetic"}, "notes_on_the_results": {"notes": ["Both edges belong to the minority spin.", "HSE06's state is the lower of two that were found with the d or f orbitals filled differently, by 27 meV per atom.", "HSE06 can hold up moments and open a false gap in a compound of a 4d or 5d metal that is really a metal, as many ruthenates and molybdates are.", "The structure was relaxed as a metal's, since r²SCAN leaves it no gap.", "The remaining notes are on the crystal's structure and ground state.", "The Ru ions lie on a symmetry axis and, by a rough count from the net moment, may have their d level partly filled. Uniform strains that split it led to no clearly lower state, but no run started from a Jahn–Teller distortion that alternates from ion to ion. So r²SCAN could have missed a gap that needs such a distortion, or an order of the orbitals or charges."]}, "run_times": {"this_property": ["HSE06 single point with band energies, 4 runs (10 atoms, 5×5×5 k-mesh, spin-polarised): from 3.0 min (bands at 6 k-points) to 20 min (bands at 14 k-points) on 16 vCPUs (AMD EPYC), summing to 54 min.", "PBEsol+U single point (10 atoms, 3×3×3 k-mesh, spin-polarised): 5 s on 4 vCPUs (AMD EPYC).", "PBEsol+U search for the lowest filling of the orbitals (10 atoms, 3×3×3 k-mesh, spin-polarised, light settings): 64 s on 4 vCPUs (AMD EPYC).", "PBEsol+U single point, 3 runs (10 atoms, 3×3×3 k-mesh, spin-polarised): 8 to 10 s each on 4 vCPUs (AMD EPYC), summing to 27 s.", "Together these used 15 vCPU-hours."]}}